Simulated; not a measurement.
{"formula": "K4PaPu3S8", "space_group": "R-3m", "property": "Bader charges", "method": {"name": "r²SCAN+rVV10, with Bader's analysis of the density", "program": "our DFT code", "known_error": "In our tests on over 100 crystals, our DFT code's and VASP's mean charges of an element differed by 0.01 e in the median, and by about 0.3 e at most, in perchlorates, where our DFT code's match a calculation with all the electrons."}, "notes": ["A Bader charge is not an oxidation state: in a salt it's usually smaller, and in an alloy it also counts how the atoms share the space.", "Our own script averages the atoms' charges, and gives any maximum of the density on a bond between two like atoms of a non-metal or metalloid to those atoms.", "Electrons between the atoms, as in an electride, count as an atom's unless the density has a maximum there.", "The values leave out spin–orbit coupling.", "The remaining notes are on the crystal's structure and ground state.", "Few compounds of Pa have been made, so a missing competing phase is likelier than usual.", "A partly filled 5f shell has several states in r²SCAN, and a calculation can end in one that is up to 0.1 eV per atom above the lowest, with another gap and another ranking of the magnetic orders.", "The ground state's moments on protactinium and plutonium are the spins alone, without the orbital moments that spin–orbit coupling brings. The real moments on protactinium and plutonium, and their order, may be quite different, or they may vanish.", "r²SCAN+rVV10 can give a metal moments that are too large, or that the real one lacks, and can choose the wrong order."], "caution": "The crystal's structure or ground state is in some doubt; see the notes after the results.", "structure": {"cell": {"a": 8.28, "c": 21.713}, "sites": [["K", "3a", 0, 0, 0], ["K", "9e", 0.5, 0, 0], ["Pa", "3b", 0, 0, 0.5], ["Pu", "9d", 0.5, 0, 0.5], ["S", "6c", 0, 0, 0.2361], ["S", "18h", 0.1623, 0.8377, 0.5688]], "relaxed_in": "r²SCAN+rVV10", "starting_structure": "a calculated one from the Alexandria database"}, "values": {"mean_charges_e": {"K": 0.8, "Pa": 2.2, "Pu": 1.73, "S": -1.32}, "mean_basin_volumes_Å3": {"K": 21.0, "Pa": 20.7, "Pu": 21.4, "S": 32.6}}, "ground_state": {"method": "r²SCAN+rVV10", "program": "our DFT code", "energy_above_hull_meV_per_atom": 2, "magnetic_order": "ferromagnetic", "kind_of_order_is_decided_in_this_method": false}, "notes_on_the_results": {"notes": ["The remaining notes are on the crystal's structure and ground state.", "The magnetic order is undecided, since the lowest states are too close to rank with confidence.", "The ground state's Fermi level lies less than 0.1 eV above a gap of about 0.3 eV, with 1 electron between them for every 16 atoms. r²SCAN puts the filled 5f levels of protactinium and plutonium too high and the empty ones too low, which can close a gap, and then makes its magnetic order unreliable."]}, "run_times": {"this_property": ["Our DFT code, r²SCAN+rVV10 single point with Bader charges (16 atoms, 8×8×8 k-mesh, spin-polarised): 1.7 min on 16 vCPUs (AMD EPYC)."]}}